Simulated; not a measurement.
{"pair": "Mg–Sn", "atomic_numbers": [12, 50], "series": ["Short-range repulsion between Mg and another atom", "Short-range repulsion between Sn and another atom"], "about": "The energy of two neutral atoms as they're pushed together, over that of the separate atoms in the same method. It sets how an ion scatters and slows in plasma etching, sputtering and implantation. Each value is that of the lowest electronic state found with the nuclei at rest. A real collision can be too fast to stay in that state, and can eject electrons, and in a solid the neighbours change the last few eV.", "method": "All-electron calculations in PySCF, spin-unrestricted, with scalar relativity (spin-free X2C), Gaussian nuclei, density fitting and no spin–orbit coupling. The basis is Dyall's uncontracted all-electron triple-zeta one, to which we added even-tempered diffuse functions, and d and f functions in its gaps. It has no counterpoise correction. Of the functionals, r²SCAN is the main one, and only ωB97M-V has a term for dispersion.", "search": "At each distance r²SCAN searched the spins and the numbers of filled σ, π, δ and φ orbitals, in the like double-zeta basis, with real orbitals and the symmetry C2v. It moved one electron at a time, tried the neighbouring distances' configurations and orbitals, and tried opposite spins on the two atoms. The other methods ranked up to twelve of its configurations within 2 eV of its lowest, in that basis. Its own lowest few and each of theirs were then run in the triple-zeta basis, where each method gives its lowest. They all start from r²SCAN's orbitals, so they can miss a state that it puts higher or lacks, as where Hartree–Fock would part the two spins further, or slide into another of the same symmetry. No solution's stability was tested, so one may be a saddle point, and too high. For each free atom, up to eight within 2 eV were run in every method. A d-block atom was also run from every high-spin filling of its s and d orbitals, and of their hybrids. Under about 100 eV, Hartree–Fock then made a like search of its own for the pair, and gives the lower of its two results. MP2 and CCSD(T) weren't run on that search's states.", "correlated_methods": "CCSD(T) is unrestricted MP2 in the triple-zeta basis, plus the difference between CCSD(T) and MP2 in the double-zeta one, without its highest empty orbitals. For the pair it's the lowest over the configurations that are lowest in r²SCAN, ωB97M-V or MP2. A run with an amplitude over 0.6 has broken down, and isn't counted, for the pair or for an atom. CCSD(T) also needs the same Hartree–Fock determinant in both bases. So under 100 eV it isn't given where a jump in the difference between their MP2 correlation energies suggests otherwise, as at about 0.2% of points. MP2 and CCSD(T) correlate the outer 32 of the 62 electrons, and are given only at distances where a gap still lies between those and the rest. In MP2 tests of four heavy pairs that freeze shallow shells, that raised the repulsion by up to 4% at 20 to 110 eV, and by up to 16% at a few eV.", "formulas": "ZBL, Kr–C and Molière aren't calculations of this pair. They're the general screened Coulomb formulas that simulators of sputtering and implantation use, with the last two on Firsov's screening length, as in SDTrimSP's manual (Mutzke et al., report IPP 2019-02).", "numerical_checks": "A sample of 89 pairs was searched again, about twice as widely. Atoms with open d shells are the hardest to search, and there is one such atom in 39 of those pairs, and two in 14. Of the sample's 1845 distances, the second search was over 0.05 eV lower at 5 (at worst by 0.08 eV, for Mg–La at 2.2 Å, or 4% of its energy of 2.11 eV), and the first at 4 (at worst by 0.12 eV, for Br–Zr at 2 Å, or 7.1% of its energy of -1.67 eV). At 24 test geometries of 12 pairs, a much finer grid, exact integrals on the same density, and dropping fewer nearly dependent functions each moved r²SCAN's repulsion by at most 0.004 eV, and at most 0.7%.", "lab_check": "This sort of pair hasn't been checked against measurements, which we have only for pairs of noble gases. Pairs of noble gases missed our check against 26 curves of 14 pairs, which were fitted to the scattering of fast beams between 1954 and 1974, and mostly come from one review (Leonas, Sov. Phys. Usp. 15, 266 (1973)). At the middles of those curves, from 0.4 to 78 eV, r²SCAN's closest approach is off by a mean 5.4% (the mark was 5%, the signed mean is +3.7% and the worst 13%), CCSD(T)'s by 5.4% and the ZBL formula's by 9.7%. In its changes between pairs, of a mean 0.61 Å, r²SCAN is off by 21% (the mark was a third), with the right sign in 219 of the 222 over 0.1 Å.", "doubts": ["Some of these results are doubtful; see the notes after them."], "free_atoms_in_r²SCAN": {"Mg": {"spin": 0, "highest_filled_level_eV": -4.82}, "Sn": {"spin": 2, "highest_filled_level_eV": -4.41}}, "energies_eV": [{"distance_Å": 0.2, "r²SCAN": 10710.6, "LDA": 10691.9, "PBE0": 10707.2, "ωB97M-V": 10711.8, "Hartree–Fock": 10723.2, "MP2": 10716.5, "CCSD(T)": 10717.4, "ZBL": 10735.3, "Kr–C": 10489.4, "Molière": 10196.7}, {"distance_Å": 0.25, "r²SCAN": 6592.1, "LDA": 6576.2, "PBE0": 6589.6, "ωB97M-V": 6593.2, "Hartree–Fock": 6603.0, "MP2": 6595.9, "CCSD(T)": 6596.9, "ZBL": 6622.9, "Kr–C": 6518.4, "Molière": 6480.2}, {"distance_Å": 0.3, "r²SCAN": 4369.4, "LDA": 4355.5, "PBE0": 4367.5, "ωB97M-V": 4370.7, "Hartree–Fock": 4379.7, "MP2": 4372.5, "CCSD(T)": 4373.5, "ZBL": 4324.4, "Kr–C": 4286.9, "Molière": 4398.6}, {"distance_Å": 0.35, "r²SCAN": 3047.9, "LDA": 3035.8, "PBE0": 3046.2, "ωB97M-V": 3049.0, "Hartree–Fock": 3056.9, "MP2": 3050.2, "CCSD(T)": 3051.0, "ZBL": 2945.0, "Kr–C": 2934.8, "Molière": 3125.4}, {"distance_Å": 0.4, "r²SCAN": 2165.0, "LDA": 2155.0, "PBE0": 2163.5, "ωB97M-V": 2165.9, "Hartree–Fock": 2172.0, "MP2": 2166.4, "CCSD(T)": 2167.0, "ZBL": 2072.8, "Kr–C": 2071.4, "Molière": 2294.0}, {"distance_Å": 0.45, "r²SCAN": 1557.3, "LDA": 1549.0, "PBE0": 1556.1, "ωB97M-V": 1558.0, "Hartree–Fock": 1563.0, "MP2": 1558.0, "CCSD(T)": 1558.5, "ZBL": 1498.1, "Kr–C": 1498.1, "Molière": 1724.0}, {"distance_Å": 0.5, "r²SCAN": 1144.4, "LDA": 1137.2, "PBE0": 1143.4, "ωB97M-V": 1145.0, "Hartree–Fock": 1149.5, "MP2": 1144.8, "CCSD(T)": 1145.3, "ZBL": 1106.5, "Kr–C": 1105.6, "Molière": 1318.5}, {"distance_Å": 0.6, "r²SCAN": 659.4, "LDA": 653.7, "PBE0": 658.8, "ωB97M-V": 660.1, "Hartree–Fock": 664.0, "MP2": 659.7, "CCSD(T)": 660.1, "ZBL": 635.6, "Kr–C": 632.3, "Molière": 800.2}, {"distance_Å": 0.7, "r²SCAN": 409.1, "LDA": 404.3, "PBE0": 408.6, "ωB97M-V": 409.8, "Hartree–Fock": 413.5, "MP2": 409.3, "CCSD(T)": 409.7, "ZBL": 384.6, "Kr–C": 380.6, "Molière": 502.4}, {"distance_Å": 0.8, "r²SCAN": 263.2, "LDA": 259.0, "PBE0": 263.1, "ωB97M-V": 264.1, "Hartree–Fock": 267.7, "MP2": 263.8, "CCSD(T)": 264.3, "ZBL": 241.8, "Kr–C": 238.2, "Molière": 322.7}, {"distance_Å": 0.9, "r²SCAN": 165.6, "LDA": 162.3, "PBE0": 165.5, "ωB97M-V": 166.1, "Hartree–Fock": 168.9, "MP2": 165.6, "CCSD(T)": 165.9, "ZBL": 156.7, "Kr–C": 153.5, "Molière": 210.7}, {"distance_Å": 1.0, "r²SCAN": 104.5, "LDA": 102.4, "PBE0": 104.6, "ωB97M-V": 105.2, "Hartree–Fock": 106.9, "MP2": 104.5, "CCSD(T)": 104.9, "ZBL": 104.0, "Kr–C": 101.2, "Molière": 139.4}, {"distance_Å": 1.1, "r²SCAN": 67.51, "LDA": 65.96, "PBE0": 67.77, "ωB97M-V": 68.25, "Hartree–Fock": 69.49, "MP2": 67.57, "CCSD(T)": 67.89, "ZBL": 70.47, "Kr–C": 67.95, "Molière": 93.13}, {"distance_Å": 1.2, "r²SCAN": 44.9, "LDA": 43.71, "PBE0": 45.23, "ωB97M-V": 45.62, "Hartree–Fock": 46.66, "MP2": 45.0, "CCSD(T)": 45.3, "ZBL": 48.61, "Kr–C": 46.24, "Molière": 62.76}, {"distance_Å": 1.3, "r²SCAN": 30.7, "LDA": 29.74, "PBE0": 31.07, "ωB97M-V": 31.39, "Hartree–Fock": 32.35, "MP2": 30.85, "CCSD(T)": 31.08, "ZBL": 34.07, "Kr–C": 31.81, "Molière": 42.58}, {"distance_Å": 1.4, "r²SCAN": 21.42, "LDA": 20.52, "PBE0": 21.72, "ωB97M-V": 21.99, "Hartree–Fock": 23.03, "MP2": 21.56, "CCSD(T)": 21.73, "ZBL": 24.23, "Kr–C": 22.07, "Molière": 29.07}, {"distance_Å": 1.5, "r²SCAN": 15.04, "LDA": 14.24, "PBE0": 15.33, "ωB97M-V": 15.58, "Hartree–Fock": 16.58, "MP2": 15.23, "CCSD(T)": 15.38, "ZBL": 17.47, "Kr–C": 15.42, "Molière": 19.94}, {"distance_Å": 1.6, "r²SCAN": 10.52, "LDA": 9.805, "PBE0": 10.8, "ωB97M-V": 11.05, "Hartree–Fock": 11.99, "MP2": 10.78, "CCSD(T)": 10.89, "ZBL": 12.76, "Kr–C": 10.84, "Molière": 13.74}, {"distance_Å": 1.8, "r²SCAN": 4.817, "LDA": 4.235, "PBE0": 5.058, "ωB97M-V": 5.335, "Hartree–Fock": 6.09, "MP2": 5.163, "CCSD(T)": 5.216, "ZBL": 7.033, "Kr–C": 5.426, "Molière": 6.602}, {"distance_Å": 2.0, "r²SCAN": 1.694, "LDA": 1.235, "PBE0": 1.915, "ωB97M-V": 2.209, "Hartree–Fock": 2.765, "MP2": 2.099, "CCSD(T)": 2.108, "ZBL": 4.03, "Kr–C": 2.756, "Molière": 3.211}, {"distance_Å": 2.2, "r²SCAN": 0.035, "LDA": -0.316, "PBE0": 0.247, "ωB97M-V": 0.552, "Hartree–Fock": 0.938, "MP2": 0.48, "CCSD(T)": 0.46, "ZBL": 2.385, "Kr–C": 1.415, "Molière": 1.577}, {"distance_Å": 2.4, "r²SCAN": -0.765, "LDA": -1.035, "PBE0": -0.561, "ωB97M-V": -0.254, "Hartree–Fock": 0.005, "MP2": -0.302, "CCSD(T)": -0.337, "ZBL": 1.447, "Kr–C": 0.733, "Molière": 0.781}], "closest_approach": {"about": "The turning point of a head-on collision with that energy in the centre-of-mass frame, by interpolating each method's energies.", "values": [{"energy_eV": 1, "distance_Å": {"r²SCAN": 2.068, "LDA": 2.023, "PBE0": 2.093, "ωB97M-V": 2.132, "Hartree–Fock": 2.192, "MP2": 2.12, "CCSD(T)": 2.119, "ZBL": 2.554, "Kr–C": 2.305, "Molière": 2.33}, "formulas'_errors_in_%_of_r²SCAN's_distance": {"ZBL": 23.5, "Kr–C": 11.5, "Molière": 12.6}, "of_the_methods_but_Hartree–Fock": {"spread_in_%_of_r²SCAN's_distance": 5.3, "against_ZBL": "all stop the atoms closer together"}}, {"energy_eV": 3, "distance_Å": {"r²SCAN": 1.901, "LDA": 1.868, "PBE0": 1.916, "ωB97M-V": 1.937, "Hartree–Fock": 1.982, "MP2": 1.928, "CCSD(T)": 1.929, "ZBL": 2.111, "Kr–C": 1.975, "Molière": 2.019}, "formulas'_errors_in_%_of_r²SCAN's_distance": {"ZBL": 11.1, "Kr–C": 3.9, "Molière": 6.2}, "of_the_methods_but_Hartree–Fock": {"spread_in_%_of_r²SCAN's_distance": 3.6, "against_ZBL": "all stop the atoms closer together"}}, {"energy_eV": 10, "distance_Å": {"r²SCAN": 1.614, "LDA": 1.595, "PBE0": 1.621, "ωB97M-V": 1.628, "Hartree–Fock": 1.655, "MP2": 1.621, "CCSD(T)": 1.624, "ZBL": 1.68, "Kr–C": 1.623, "Molière": 1.686}, "formulas'_errors_in_%_of_r²SCAN's_distance": {"ZBL": 4.1, "Kr–C": 0.6, "Molière": 4.5}, "of_the_methods_but_Hartree–Fock": {"spread_in_%_of_r²SCAN's_distance": 2.1, "against_ZBL": "all stop the atoms closer together"}}, {"energy_eV": 30, "distance_Å": {"r²SCAN": 1.306, "LDA": 1.298, "PBE0": 1.31, "ωB97M-V": 1.312, "Hartree–Fock": 1.322, "MP2": 1.308, "CCSD(T)": 1.31, "ZBL": 1.337, "Kr–C": 1.316, "Molière": 1.392}, "formulas'_errors_in_%_of_r²SCAN's_distance": {"ZBL": 2.3, "Kr–C": 0.7, "Molière": 6.5}, "of_the_methods_but_Hartree–Fock": {"spread_in_%_of_r²SCAN's_distance": 1.1, "against_ZBL": "all stop the atoms closer together"}}, {"energy_eV": 100, "distance_Å": {"r²SCAN": 1.01, "LDA": 1.005, "PBE0": 1.01, "ωB97M-V": 1.012, "Hartree–Fock": 1.015, "MP2": 1.01, "CCSD(T)": 1.011, "ZBL": 1.01, "Kr–C": 1.003, "Molière": 1.082}, "formulas'_errors_in_%_of_r²SCAN's_distance": {"ZBL": 0.0, "Kr–C": -0.7, "Molière": 7.2}, "of_the_methods_but_Hartree–Fock": {"spread_in_%_of_r²SCAN's_distance": 0.6, "against_ZBL": "they disagree on the sign"}}, {"energy_eV": 300, "distance_Å": {"r²SCAN": 0.77, "LDA": 0.767, "PBE0": 0.77, "ωB97M-V": 0.771, "Hartree–Fock": 0.774, "MP2": 0.771, "CCSD(T)": 0.771, "ZBL": 0.753, "Kr–C": 0.75, "Molière": 0.817}, "formulas'_errors_in_%_of_r²SCAN's_distance": {"ZBL": -2.3, "Kr–C": -2.7, "Molière": 6.0}, "of_the_methods_but_Hartree–Fock": {"spread_in_%_of_r²SCAN's_distance": 0.5, "against_ZBL": "all stop the atoms farther apart"}}, {"energy_eV": 1000, "distance_Å": {"r²SCAN": 0.523, "LDA": 0.522, "PBE0": 0.523, "ωB97M-V": 0.523, "Hartree–Fock": 0.524, "MP2": 0.523, "CCSD(T)": 0.523, "ZBL": 0.517, "Kr–C": 0.517, "Molière": 0.554}, "formulas'_errors_in_%_of_r²SCAN's_distance": {"ZBL": -1.1, "Kr–C": -1.1, "Molière": 6.0}, "of_the_methods_but_Hartree–Fock": {"spread_in_%_of_r²SCAN's_distance": 0.3, "against_ZBL": "all stop the atoms farther apart"}}, {"energy_eV": 3000, "distance_Å": {"r²SCAN": 0.3523, "LDA": 0.3517, "PBE0": 0.3522, "ωB97M-V": 0.3523, "Hartree–Fock": 0.3527, "MP2": 0.3524, "CCSD(T)": 0.3524, "ZBL": 0.3475, "Kr–C": 0.347, "Molière": 0.3564}, "formulas'_errors_in_%_of_r²SCAN's_distance": {"ZBL": -1.4, "Kr–C": -1.5, "Molière": 1.2}, "of_the_methods_but_Hartree–Fock": {"spread_in_%_of_r²SCAN's_distance": 0.2, "against_ZBL": "all stop the atoms farther apart"}}]}, "momentum_transfer_cross_section": {"about": "The classical scattering integral of 1 − cos θ over the impact area, at that energy in the centre-of-mass frame, by our own quadrature. A calculated curve counts only where it's positive, so the pair's attraction is left out. The nuclear stopping is the energy that the moving atom loses to one at rest, integrated over the impact area, and so is that area times half its loss in a head-on collision. It's for the elements' mean masses, and leaves out electronic stopping.", "values": [{"energy_eV": 100, "area_Å²": {"r²SCAN": 3.76, "LDA": 3.72, "PBE0": 3.77, "ωB97M-V": 3.77, "Hartree–Fock": 3.8, "MP2": 3.76, "CCSD(T)": 3.77, "ZBL": 3.81, "Kr–C": 3.75, "Molière": 4.31}, "formulas'_errors_in_%_of_r²SCAN's_area": {"ZBL": 1.4, "Kr–C": -0.1, "Molière": 14.7}, "nuclear_stopping": {"Mg on Sn": {"energy_in_the_laboratory_eV": 120, "eV_Å²": {"r²SCAN": 128.0, "ZBL": 130.0}}, "Sn on Mg": {"energy_in_the_laboratory_eV": 588, "eV_Å²": {"r²SCAN": 624.0, "ZBL": 633.0}}}}, {"energy_eV": 300, "area_Å²": {"r²SCAN": 2.27, "LDA": 2.25, "PBE0": 2.27, "ωB97M-V": 2.27, "Hartree–Fock": 2.28, "MP2": 2.27, "CCSD(T)": 2.27, "ZBL": 2.19, "Kr–C": 2.17, "Molière": 2.57}, "formulas'_errors_in_%_of_r²SCAN's_area": {"ZBL": -3.5, "Kr–C": -4.2, "Molière": 13.2}, "nuclear_stopping": {"Mg on Sn": {"energy_in_the_laboratory_eV": 361, "eV_Å²": {"r²SCAN": 231.0, "ZBL": 223.0}}, "Sn on Mg": {"energy_in_the_laboratory_eV": 1765, "eV_Å²": {"r²SCAN": 1130.0, "ZBL": 1090.0}}}}, {"energy_eV": 1000, "area_Å²": {"r²SCAN": 1.12, "LDA": 1.11, "PBE0": 1.12, "ωB97M-V": 1.12, "Hartree–Fock": 1.12, "MP2": 1.12, "CCSD(T)": 1.12, "ZBL": 1.08, "Kr–C": 1.08, "Molière": 1.27}, "formulas'_errors_in_%_of_r²SCAN's_area": {"ZBL": -3.1, "Kr–C": -3.4, "Molière": 13.5}, "nuclear_stopping": {"Mg on Sn": {"energy_in_the_laboratory_eV": 1205, "eV_Å²": {"r²SCAN": 380.0, "ZBL": 368.0}}, "Sn on Mg": {"energy_in_the_laboratory_eV": 5884, "eV_Å²": {"r²SCAN": 1860.0, "ZBL": 1800.0}}}}, {"energy_eV": 3000, "area_Å²": {"r²SCAN": 0.53, "LDA": 0.528, "PBE0": 0.53, "ωB97M-V": 0.53, "Hartree–Fock": 0.531, "MP2": 0.53, "CCSD(T)": 0.53, "ZBL": 0.514, "Kr–C": 0.514, "Molière": 0.568}, "formulas'_errors_in_%_of_r²SCAN's_area": {"ZBL": -3.0, "Kr–C": -3.0, "Molière": 7.3}, "nuclear_stopping": {"Mg on Sn": {"energy_in_the_laboratory_eV": 3614, "eV_Å²": {"r²SCAN": 540.0, "ZBL": 524.0}}, "Sn on Mg": {"energy_in_the_laboratory_eV": 17653, "eV_Å²": {"r²SCAN": 2640.0, "ZBL": 2560.0}}}}]}, "electronic_states": {"about": "In r²SCAN. The screening is the energy as a share of the bare nuclei's repulsion. The spin is the excess of electrons with one spin over those with the other, or 2S. Where S² is well over S(S + 1), the determinant mixes several spin states, and its spin needn't be the true ground state's. Other methods' spins are given where their lowest configuration's differs. A dipole is positive if the second atom's end is. The next configuration's energy is over the lowest's, and is given only where one that was run lies within 1 eV. It has to differ in its numbers of σ, π, δ or φ electrons, or of doubly filled orbitals.", "values": [{"distance_Å": 0.2, "screening": 0.248, "electrons": "24 σ, 28 π, 10 δ", "spin": 2, "S²": 2.01, "highest_filled_level_eV": -2.83, "dipole_D": -1.37, "starts_tried": 17}, {"distance_Å": 0.25, "screening": 0.191, "electrons": "24 σ, 28 π, 10 δ", "spin": 2, "S²": 2.01, "highest_filled_level_eV": -3.3, "dipole_D": -2.22, "starts_tried": 17}, {"distance_Å": 0.3, "screening": 0.152, "electrons": "25 σ, 28 π, 9 δ", "spin": 2, "S²": 2.0, "highest_filled_level_eV": -4.55, "dipole_D": -0.09, "starts_tried": 10}, {"distance_Å": 0.35, "screening": 0.123, "electrons": "26 σ, 28 π, 8 δ", "spin": 0, "S²": 0.0, "highest_filled_level_eV": -6.72, "dipole_D": 0.3, "starts_tried": 6}, {"distance_Å": 0.4, "screening": 0.1, "electrons": "26 σ, 28 π, 8 δ", "spin": 0, "S²": 0.0, "highest_filled_level_eV": -6.57, "dipole_D": 0.26, "starts_tried": 6}, {"distance_Å": 0.45, "screening": 0.0811, "electrons": "26 σ, 28 π, 8 δ", "spin": 0, "S²": 0.0, "highest_filled_level_eV": -6.0, "dipole_D": 0.9, "starts_tried": 5}, {"distance_Å": 0.5, "screening": 0.0662, "electrons": "26 σ, 28 π, 8 δ", "spin": 0, "S²": 0.0, "highest_filled_level_eV": -5.58, "dipole_D": 1.65, "starts_tried": 5}, {"distance_Å": 0.6, "screening": 0.0458, "electrons": "26 σ, 28 π, 8 δ", "spin": 0, "S²": 0.0, "highest_filled_level_eV": -5.48, "dipole_D": 2.1, "starts_tried": 5}, {"distance_Å": 0.7, "screening": 0.0331, "electrons": "26 σ, 28 π, 8 δ", "spin": 0, "S²": 0.0, "highest_filled_level_eV": -5.84, "dipole_D": 0.86, "starts_tried": 7}, {"distance_Å": 0.8, "screening": 0.0244, "electrons": "26 σ, 28 π, 8 δ", "spin": 0, "S²": 0.81, "highest_filled_level_eV": -6.19, "dipole_D": 0.53, "spin_in_other_methods": {"Hartree–Fock": 2}, "starts_tried": 9}, {"distance_Å": 0.9, "screening": 0.0172, "electrons": "27 σ, 27 π, 8 δ", "spin": 2, "S²": 2.01, "highest_filled_level_eV": -5.73, "dipole_D": -0.64, "spin_in_other_methods": {"LDA": 0, "PBE0": 0, "ωB97M-V": 0, "MP2": 0, "CCSD(T)": 0}, "next_configuration_eV": 0.03, "starts_tried": 12}, {"distance_Å": 1.0, "screening": 0.0121, "electrons": "27 σ, 27 π, 8 δ", "spin": 2, "S²": 2.01, "highest_filled_level_eV": -5.24, "dipole_D": -0.73, "next_configuration_eV": 0.49, "starts_tried": 12}, {"distance_Å": 1.1, "screening": 0.0086, "electrons": "27 σ, 27 π, 8 δ", "spin": 2, "S²": 2.01, "highest_filled_level_eV": -4.98, "dipole_D": -0.96, "next_configuration_eV": 0.43, "starts_tried": 11}, {"distance_Å": 1.2, "screening": 0.00624, "electrons": "27 σ, 27 π, 8 δ", "spin": 2, "S²": 2.01, "highest_filled_level_eV": -4.8, "dipole_D": -1.19, "next_configuration_eV": 0.24, "starts_tried": 13}, {"distance_Å": 1.3, "screening": 0.00462, "electrons": "27 σ, 27 π, 8 δ", "spin": 2, "S²": 2.01, "highest_filled_level_eV": -4.65, "dipole_D": -1.41, "next_configuration_eV": 0.1, "starts_tried": 13}, {"distance_Å": 1.4, "screening": 0.00347, "electrons": "28 σ, 26 π, 8 δ", "spin": 2, "S²": 2.04, "highest_filled_level_eV": -4.81, "dipole_D": -0.55, "next_configuration_eV": 0.05, "starts_tried": 14}, {"distance_Å": 1.5, "screening": 0.00261, "electrons": "28 σ, 26 π, 8 δ", "spin": 2, "S²": 2.05, "highest_filled_level_eV": -4.82, "dipole_D": -0.8, "next_configuration_eV": 0.22, "starts_tried": 16}, {"distance_Å": 1.6, "screening": 0.00195, "electrons": "28 σ, 26 π, 8 δ", "spin": 2, "S²": 2.06, "highest_filled_level_eV": -4.84, "dipole_D": -1.09, "next_configuration_eV": 0.4, "starts_tried": 15}, {"distance_Å": 1.8, "screening": 0.001, "electrons": "28 σ, 26 π, 8 δ", "spin": 2, "S²": 2.08, "highest_filled_level_eV": -4.92, "dipole_D": -1.67, "next_configuration_eV": 0.82, "starts_tried": 15}, {"distance_Å": 2.0, "screening": 0.000392, "electrons": "28 σ, 26 π, 8 δ", "spin": 2, "S²": 2.11, "highest_filled_level_eV": -5.03, "dipole_D": -2.16, "starts_tried": 15}, {"distance_Å": 2.2, "screening": 8.98e-06, "electrons": "28 σ, 26 π, 8 δ", "spin": 2, "S²": 2.12, "highest_filled_level_eV": -4.75, "dipole_D": -2.54, "starts_tried": 16}, {"distance_Å": 2.4, "screening": -0.000212, "electrons": "28 σ, 26 π, 8 δ", "spin": 2, "S²": 2.13, "highest_filled_level_eV": -4.53, "dipole_D": -2.81, "starts_tried": 16}]}, "convergence_with_the_basis": [{"distance_Å": 0.35, "r²SCAN_eV": {"double_zeta": 3078.9, "triple_zeta": 3047.9, "quadruple_zeta": 3043.3}, "triple_over_quadruple_in_%": 0.2}, {"distance_Å": 0.8, "r²SCAN_eV": {"double_zeta": 265.8, "triple_zeta": 263.2, "quadruple_zeta": 262.9}, "triple_over_quadruple_in_%": 0.1}, {"distance_Å": 1.3, "r²SCAN_eV": {"double_zeta": 31.02, "triple_zeta": 30.7, "quadruple_zeta": 30.65}, "triple_over_quadruple_in_%": 0.2}, {"distance_Å": 1.8, "r²SCAN_eV": {"double_zeta": 4.869, "triple_zeta": 4.817, "quadruple_zeta": 4.804}, "triple_over_quadruple_in_%": 0.3}], "against_VASP": {"about": "How close VASP's PAW files can come. These are other runs than those above: r²SCAN without spin and with Fermi smearing of 0.3 eV, for the pair and its atoms, so that both codes treat spin and occupations alike. The values are free energies. VASP had its PBE-made files, a cubic box of 11 Å and the stated cutoff. Its error is against PySCF with all electrons, and includes those of its frozen cores, its overlapping spheres, its cutoff and its box, and that of PySCF's basis. The box's reached 3.5% in tests with Cs, at 3 eV. VASP's error is given as a percentage only where the all-electron repulsion is over 3 eV. A null is a run that didn't converge or finish, as VASP's may not where its spheres overlap far.", "values": [{"distance_Å": 0.8, "all_electrons_eV": 263.4, "VASP_eV": {"Mg and Sn at 400 eV": 58.06, "Mg_pv and Sn_d at 500 eV": 171.5, "Mg_sv_GW and Sn_sv_GW at 900 eV": 274.3}, "error_in_%": {"Mg and Sn at 400 eV": -78.0, "Mg_pv and Sn_d at 500 eV": -34.9, "Mg_sv_GW and Sn_sv_GW at 900 eV": 4.2}}, {"distance_Å": 0.9, "all_electrons_eV": 165.3, "VASP_eV": {"Mg and Sn at 400 eV": 46.57, "Mg_pv and Sn_d at 500 eV": 103.1, "Mg_sv_GW and Sn_sv_GW at 900 eV": 163.1}, "error_in_%": {"Mg and Sn at 400 eV": -71.8, "Mg_pv and Sn_d at 500 eV": -37.6, "Mg_sv_GW and Sn_sv_GW at 900 eV": -1.3}}, {"distance_Å": 1.0, "all_electrons_eV": 104.4, "VASP_eV": {"Mg and Sn at 400 eV": 37.88, "Mg_pv and Sn_d at 500 eV": 65.12, "Mg_sv_GW and Sn_sv_GW at 900 eV": 102.3}, "error_in_%": {"Mg and Sn at 400 eV": -63.7, "Mg_pv and Sn_d at 500 eV": -37.6, "Mg_sv_GW and Sn_sv_GW at 900 eV": -2.0}}, {"distance_Å": 1.1, "all_electrons_eV": 67.45, "VASP_eV": {"Mg and Sn at 400 eV": 30.99, "Mg_pv and Sn_d at 500 eV": 44.79, "Mg_sv_GW and Sn_sv_GW at 900 eV": 67.03}, "error_in_%": {"Mg and Sn at 400 eV": -54.1, "Mg_pv and Sn_d at 500 eV": -33.6, "Mg_sv_GW and Sn_sv_GW at 900 eV": -0.6}}, {"distance_Å": 1.2, "all_electrons_eV": 44.82, "VASP_eV": {"Mg and Sn at 400 eV": 25.29, "Mg_pv and Sn_d at 500 eV": 33.45, "Mg_sv_GW and Sn_sv_GW at 900 eV": 45.06}, "error_in_%": {"Mg and Sn at 400 eV": -43.6, "Mg_pv and Sn_d at 500 eV": -25.4, "Mg_sv_GW and Sn_sv_GW at 900 eV": 0.5}}, {"distance_Å": 1.3, "all_electrons_eV": 30.59, "VASP_eV": {"Mg and Sn at 400 eV": 20.42, "Mg_pv and Sn_d at 500 eV": 26.13, "Mg_sv_GW and Sn_sv_GW at 900 eV": 30.81}, "error_in_%": {"Mg and Sn at 400 eV": -33.3, "Mg_pv and Sn_d at 500 eV": -14.6, "Mg_sv_GW and Sn_sv_GW at 900 eV": 0.7}}, {"distance_Å": 1.4, "all_electrons_eV": 21.31, "VASP_eV": {"Mg and Sn at 400 eV": 16.18, "Mg_pv and Sn_d at 500 eV": 20.42, "Mg_sv_GW and Sn_sv_GW at 900 eV": 21.43}, "error_in_%": {"Mg and Sn at 400 eV": -24.1, "Mg_pv and Sn_d at 500 eV": -4.2, "Mg_sv_GW and Sn_sv_GW at 900 eV": 0.6}}, {"distance_Å": 1.5, "all_electrons_eV": 15.01, "VASP_eV": {"Mg and Sn at 400 eV": 12.52, "Mg_pv and Sn_d at 500 eV": 15.47, "Mg_sv_GW and Sn_sv_GW at 900 eV": 15.08}, "error_in_%": {"Mg and Sn at 400 eV": -16.6, "Mg_pv and Sn_d at 500 eV": 3.1, "Mg_sv_GW and Sn_sv_GW at 900 eV": 0.4}}, {"distance_Å": 1.6, "all_electrons_eV": 10.58, "VASP_eV": {"Mg and Sn at 400 eV": 9.419, "Mg_pv and Sn_d at 500 eV": 11.21, "Mg_sv_GW and Sn_sv_GW at 900 eV": 10.61}, "error_in_%": {"Mg and Sn at 400 eV": -11.0, "Mg_pv and Sn_d at 500 eV": 6.0, "Mg_sv_GW and Sn_sv_GW at 900 eV": 0.3}}, {"distance_Å": 1.8, "all_electrons_eV": 4.983, "VASP_eV": {"Mg and Sn at 400 eV": 4.761, "Mg_pv and Sn_d at 500 eV": 5.195, "Mg_sv_GW and Sn_sv_GW at 900 eV": 4.982}, "error_in_%": {"Mg and Sn at 400 eV": -4.4, "Mg_pv and Sn_d at 500 eV": 4.2, "Mg_sv_GW and Sn_sv_GW at 900 eV": 0.0}}, {"distance_Å": 2.0, "all_electrons_eV": 1.89, "VASP_eV": {"Mg and Sn at 400 eV": 1.864, "Mg_pv and Sn_d at 500 eV": 1.936, "Mg_sv_GW and Sn_sv_GW at 900 eV": 1.889}}]}, "notes_on_the_results": {"doubts": ["At 0.8 Å a coupled-cluster amplitude is over 0.25, so one determinant describes the pair poorly, and MP2 and CCSD(T) are less sure there."]}, "run_times": ["a free atom's levels in PySCF, in r²SCAN and then Hartree–Fock, to choose its frozen core, 2 runs (1 atoms): 2 to 9 s each on 16 vCPUs (AMD EPYC).", "all-electron runs of a free atom in PySCF: a search of its configurations in r²SCAN, and then LDA, PBE0, ωB97M-V, Hartree–Fock, MP2 and CCSD(T), 2 runs (1 atoms): 10 to 44 s each on 16 vCPUs (AMD EPYC).", "all-electron runs of the pair at each distance in PySCF: a search of its configurations in r²SCAN, and then LDA, PBE0, ωB97M-V, Hartree–Fock, MP2 and CCSD(T) (2 atoms): 2,213 s on 32 vCPUs (Intel Xeon).", "a search of the pair's configurations, in all-electron Hartree–Fock in PySCF (2 atoms): 1,324 s on 16 vCPUs (AMD EPYC).", "all-electron r²SCAN single points without spin in PySCF, of the pair and its atoms (2 atoms): 69 s on 16 vCPUs (AMD EPYC)."]}